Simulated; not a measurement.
{"material": "Mo3Sn", "space_group": "Pm-3n (223)", "method": "Plane-wave PAW DFT in our DFT code, on a perfect, fully ordered crystal, which may really be disordered, or stable only at another pressure or temperature. The main method, r²SCAN, relaxed it at 0 K within its space group, and searched its primitive cell for a lower electronic or magnetic state. Its Fermi surface is in r²SCAN, PBEsol, LAK (the meta-GGA of Lebeda, Aschebrock and Kümmel), HSE06 and r²SCAN with spin–orbit coupling, all from that structure and any moments, with no further search. Spin–orbit coupling is left out unless it's named. The interpolated bands were cut into sheets at a row of energies, for a thermal mean at 295 K, and Chambers's formula was summed over the electrons' semiclassical orbits on them, without magnetic breakdown. Except in any section on phonons, the scattering isn't calculated. Every state is assumed to have either the same mean free path λ or the same relaxation time, whose size then cancels from the weak-field Hall coefficient. In r²SCAN, PBEsol and r²SCAN with spin–orbit coupling the sheets are the program's coarser ones, since the run with the usual ones failed. The Hall tensors for assumed scattering in r²SCAN, PBEsol and r²SCAN with spin–orbit coupling, at 295 K, and any bands' parts of them, come instead from further runs, in which our own code summed the weak-field limit of Chambers's formula over the sheets' triangles, with no orbits. Those sheets were cut at the usual accuracy, though in r²SCAN, PBEsol and r²SCAN with spin–orbit coupling without the program's optional refinement.", "definitions": "The Hall tensor R is that of E = (R B) × J, and is negative for electrons. Its mean is a third of its trace. The Hall density is 1/|eR|, from that mean, and counts the carriers only for a single round pocket. ρλ is the resistivity times an equal path, and its mean is that of the mean conductivity. The Hall mobility is the size of the mean R over the mean resistivity, so in an anisotropic metal it mixes directions. It's left out where the anisotropy is extreme, or puts it above the mobility for every choice of axes. The ballistic conductance is per area of the named plane. x lies along a, y in the plane of a and b, and z at right angles to both.", "tests": "Our tests, as shares of a Hall tensor's largest component (or of 0.5e-10 m³/C, if that is more), for assumed scattering: in the main method, finer meshes and sheets moved about 4,000 metals' tensors at 0 K by a median 0.3%, about one in 100 by over 10%, and the worst by 56%. Our own sum over the triangles stands in for the orbits where the usual sheets failed, where ρλ differs over tenfold between directions, or where the tensors at 0 and 295 K lie very far apart. In PBEsol, VASP with BoltzTraP2 repeated 131 cells of up to 8 atoms within a median 2.5% for equal paths and 5% for equal times, though a tenth were over about 20% off, and the worst 73%. The finer settings moved the mean transverse magnetoresistance at 100 T nm by a median 0.3% of itself and up to 20%, where it's over 0.001%. HSE06's k-mesh is twice as coarse as the others', and neither it nor the phonons' meshes were tested.", "lab_check": "Our Hall coefficients missed their lab check, which was fixed beforehand for equal paths. In 15 nonmagnetic compounds at room temperature, two of them silicides and none an aluminide, the main method's differed from the measured ones by a median 59%, with one sign wrong, and 5 of 14 elements' signs were wrong too. For equal times the compounds' differed by 57%, with no sign wrong. With the phonons' own scattering they differed by 39%, with no sign wrong, in the 14 that gave a value. Most of the measurements are of films or were read off figures, and three doubtful ones were left out. Other studies of three of our worst misses, which we looked for only afterwards, differ from those used by up to tenfold and lie nearer to ours, so these figures may overstate our errors up to twofold.", "series": ["Crystals in Pm-3n with 6 Mo and 2 X in the primitive cell: Hall coefficients"], "doubts": ["Some of these results are doubtful; see the notes after them."], "with_the_phonons'_scattering": {"method": "The linearised Boltzmann equation was solved at 295 K, at each functional's own 0 K lattice and without spin–orbit coupling, with harmonic phonons and their couplings from density-functional perturbation theory. It leaves out thermal expansion, anharmonicity, defects and all other scattering. The mean free path is ρλ over the resistivity, averaged over three axes.", "by_method": {"r²SCAN": {"Hall_coefficient_1e-10_m3_C": 0.883, "resistivity_uohm_cm": 17.7, "mean_free_path_nm": 5.56, "Hall_mobility_cm2_V_s": 5.0, "cell_lengths_A": [5.093, 5.093, 5.093]}}, "the_resistivity's_lab_check": "This method missed its lab check. At room temperature the main method differed from the measured phonon-limited resistivities of 10 compounds by a factor of 1.6 on average (7 too low). Studies of one compound can differ by 70%. It differed from 16 less certain values, most of which include defects' resistance, by a factor of 1.9 on average (15 too low)."}, "Hall_coefficient_at_295_K_for_assumed_scattering_1e-10_m3_C": {"r²SCAN": {"equal_mean_free_paths": -0.188, "equal_relaxation_times": 0.751}, "PBEsol": {"equal_mean_free_paths": -0.291, "equal_relaxation_times": 0.624}, "LAK": {"equal_mean_free_paths": -0.104, "equal_relaxation_times": 0.833}, "HSE06": {"equal_mean_free_paths": 0.031, "equal_relaxation_times": 1.06}, "r²SCAN with spin–orbit coupling": {"equal_mean_free_paths": -0.155, "equal_relaxation_times": 0.948}}, "its_mean_for_equal_paths": {"sign": "It's within 0.05e-10 m³/C of zero in at least one method, so its sign is unsure.", "range_across_methods_1e-10_m3_C": 0.322, "as_percent_of_their_mean_size": 210.0, "equal_times_give_the_opposite_sign_in": ["r²SCAN", "PBEsol", "LAK", "r²SCAN with spin–orbit coupling"]}, "by_band_in_r²SCAN_for_equal_paths": {"about": "The bands near the Fermi level, upwards in energy, but for those with next to no part. Two that a screw axis sticks together on a face of the zone count as one.", "bands": [{"percent_of_the_conductivity": 16.7, "part_of_the_mean_Hall_coefficient_1e-10_m3_C": 0.886}, {"percent_of_the_conductivity": 26.5, "part_of_the_mean_Hall_coefficient_1e-10_m3_C": 0.331}, {"percent_of_the_conductivity": 26.2, "part_of_the_mean_Hall_coefficient_1e-10_m3_C": -0.063}, {"percent_of_the_conductivity": 23.5, "part_of_the_mean_Hall_coefficient_1e-10_m3_C": -0.409}, {"percent_of_the_conductivity": 5.2, "part_of_the_mean_Hall_coefficient_1e-10_m3_C": -0.574}, {"percent_of_the_conductivity": 1.9, "part_of_the_mean_Hall_coefficient_1e-10_m3_C": -0.361}]}, "magnetoresistance": {"about": "The rise of the resistivity in a field, in % and to no finer than 0.001, for equal paths. It depends only on the field times the path. A mean is over fields and currents along x, y and z. These values have no lab check.", "transverse_mean": {"r²SCAN": {"100 T nm": 1.9, "1000 T nm": 35.0}, "PBEsol": {"100 T nm": 2.2, "1000 T nm": 38.0}, "LAK": {"100 T nm": 1.5, "1000 T nm": 31.0}, "HSE06": {"100 T nm": 1.3, "1000 T nm": 29.0}, "r²SCAN with spin–orbit coupling": {"100 T nm": 1.7, "1000 T nm": 34.0}}, "longitudinal_mean": {"r²SCAN": {"100 T nm": 0.3, "1000 T nm": 3.3}, "PBEsol": {"100 T nm": 0.33, "1000 T nm": 3.4}, "LAK": {"100 T nm": 0.26, "1000 T nm": 3.1}, "HSE06": {"100 T nm": 0.24, "1000 T nm": 3.2}, "r²SCAN with spin–orbit coupling": {"100 T nm": 0.21, "1000 T nm": 2.7}}}, "Fermi_surface": {"r²SCAN": {"rho_lambda_1e-16_ohm_m2": 9.85, "mean_speed_1e5_m_s": 5.79, "ballistic_conductance_1e15_S_m2": {"(001)": 0.775, "(110)": 0.754, "(111)": 0.754}}, "PBEsol": {"rho_lambda_1e-16_ohm_m2": 9.9, "mean_speed_1e5_m_s": 5.44, "ballistic_conductance_1e15_S_m2": {"(001)": 0.771, "(110)": 0.749, "(111)": 0.748}}, "LAK": {"rho_lambda_1e-16_ohm_m2": 9.84, "mean_speed_1e5_m_s": 5.99, "ballistic_conductance_1e15_S_m2": {"(001)": 0.772, "(110)": 0.755, "(111)": 0.758}}, "HSE06": {"rho_lambda_1e-16_ohm_m2": 9.93, "mean_speed_1e5_m_s": 6.91, "ballistic_conductance_1e15_S_m2": {"(001)": 0.761, "(110)": 0.749, "(111)": 0.754}}, "r²SCAN with spin–orbit coupling": {"rho_lambda_1e-16_ohm_m2": 10.0, "mean_speed_1e5_m_s": 5.7, "ballistic_conductance_1e15_S_m2": {"(001)": 0.769, "(110)": 0.74, "(111)": 0.738}}}, "at_0_K": {"Hall_coefficient_1e-10_m3_C": {"r²SCAN": {"equal_mean_free_paths": -0.176, "equal_relaxation_times": 0.808}}, "largest_change_of_a_component_with_finer_meshes_and_sheets_in_r²SCAN": {"equal_mean_free_paths": {"1e-10_m3_C": 0.0, "percent_of_the_largest_component": 0.0}, "equal_relaxation_times": {"1e-10_m3_C": 0.002, "percent_of_the_largest_component": 0.2}}}, "copper_calculated_likewise": {"Hall_coefficient_at_295_K_1e-10_m3_C": {"with_the_phonons'_scattering": {"r²SCAN": -0.399, "PBEsol": -0.389, "RPBE": -0.477}, "equal_mean_free_paths": {"r²SCAN": -0.357, "PBEsol": -0.358, "LAK": -0.35, "HSE06": -0.375}, "equal_relaxation_times": {"r²SCAN": -0.452, "PBEsol": -0.453, "LAK": -0.444, "HSE06": -0.472}}, "transverse_magnetoresistance_at_100_T_nm_percent": {"r²SCAN": 0.027, "PBEsol": 0.027, "LAK": 0.027, "HSE06": 0.028}}, "structure_in_r²SCAN": {"conventional_cell": {"lengths_A": [5.0933, 5.0933, 5.0933], "angles_deg": [90.0, 90.0, 90.0]}, "primitive_vectors_A": [[5.0933, 0.0, 0.0], [0.0, 5.0933, 0.0], [0.0, 0.0, 5.0933]], "fractional_sites": [["Mo", 0.25, 0.0, 0.5], ["Mo", 0.75, 0.0, 0.5], ["Mo", 0.5, 0.25, 0.0], ["Mo", 0.5, 0.75, 0.0], ["Mo", 0.0, 0.5, 0.25], ["Mo", 0.0, 0.5, 0.75], ["Sn", 0.0, 0.0, 0.0], ["Sn", 0.5, 0.5, 0.5]]}, "notes_on_the_results": {"doubts": ["In HSE06 the program warned of a possible lower state, with a gap or unpaired spins, though true metals can get that warning too. None was searched for.", "The mean Hall coefficient's sign depends on the scattering: r²SCAN's for equal paths is the opposite of that for equal times and the phonons' own scattering in r²SCAN, and so may be wrong.", "In r²SCAN its bands' parts of the mean Hall coefficient for equal paths nearly cancel, so unequal scattering could change even its sign."]}, "run_times": ["r²SCAN relaxation of the crystal, with a search for lower electronic states, in our DFT code (8 atoms): 39 s on 32 vCPUs (Intel Xeon).", "r²SCAN Fermi sheets at 295 K, with their orbits in a magnetic field, in our DFT code, in which at least one calculation stopped for want of memory: 41 s on 16 vCPUs (Intel Xeon).", "r²SCAN Fermi sheets at 295 K, with their orbits in a magnetic field, in our DFT code (8 atoms): 128 s on 16 vCPUs (Intel Xeon).", "r²SCAN Fermi sheets at 0 K, with their orbits in a magnetic field, in our DFT code, 2 runs (8 atoms): 19 to 42 s each on 16 vCPUs (Intel Xeon).", "PBEsol Fermi sheets at 295 K, with their orbits in a magnetic field, in our DFT code, in which at least one calculation stopped for want of memory: 89 s on 16 vCPUs (Intel Xeon).", "PBEsol Fermi sheets at 295 K, with their orbits in a magnetic field, in our DFT code (8 atoms): 42 s on 16 vCPUs (Intel Xeon).", "LAK Fermi sheets at 295 K, with their orbits in a magnetic field, in our DFT code (8 atoms): 295 s on 16 vCPUs (Intel Xeon).", "HSE06 Fermi sheets at 295 K, with their orbits in a magnetic field, in our DFT code (8 atoms): 360 s on 16 vCPUs (Intel Xeon).", "r²SCAN with spin–orbit coupling Fermi sheets at 295 K, with their orbits in a magnetic field, in our DFT code, in which at least one calculation stopped for want of memory: 130 s on 16 vCPUs (Intel Xeon).", "r²SCAN with spin–orbit coupling Fermi sheets at 295 K, with their orbits in a magnetic field, in our DFT code (8 atoms): 66 s on 16 vCPUs (Intel Xeon).", "r²SCAN phonons and their Hall coefficient, in our DFT code (8 atoms): 1,560 s on 32 vCPUs (Intel Xeon).", "r²SCAN Fermi sheets at 295 K, for the sum over their triangles, in our DFT code (8 atoms): 39 s on 16 vCPUs (Intel Xeon).", "PBEsol Fermi sheets at 295 K, for the sum over their triangles, in our DFT code (8 atoms): 65 s on 16 vCPUs (Intel Xeon).", "r²SCAN with spin–orbit coupling Fermi sheets at 295 K, for the sum over their triangles, in our DFT code (8 atoms): 55 s on 16 vCPUs (Intel Xeon)."]}